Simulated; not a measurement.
{"subject": "Diffusion of one Ru adatom on Ir(111) under 1.5% of biaxial compression", "series": ["Adatoms on Ir(111) under 1.5% of biaxial compression, in which the adatom changes", "Ru adatoms on Ir(111), under strain, in which the biaxial strain changes"], "substrate": "The cell has Ir₆₄ and one adatom, in 10.68 × 10.68 Å at 60°, and is 22.1 Å high. It was cut from the fcc crystal (a = 3.834 Å in r²SCAN+rVV10), with close-packed rows along x, and its lowest 32 atoms are held. The clean slab was relaxed in each semilocal method, also from one random shake, which found nothing lower by over 0.02 eV. No other reconstruction was tried, whatever the real face does.", "method": {"r²SCAN+rVV10": "Plane-wave PAW in the DFT code, with a cutoff of 570 eV (the middle of a smooth one), 3 × 3 k-points centred on Γ, Gaussian smearing of 0.15 eV extrapolated to zero, and a dipole correction. Spin is collinear, with a free moment. Each site and saddle is converged to 0.03 eV/Å on DFT's own forces, and each saddle's DFT curvature along its path is negative or nearly zero, unless a doubt says otherwise. Forces had an SCF tolerance of 1e-6 eV an atom, which is looser than the default. Each energy had the default, and the program's search for lower electronic states.", "PBEsol": "Converged in the same way at its own lattice constant (-0.1%), with a cutoff of 420 eV. Its points began at r²SCAN+rVV10's, and it had no search of its own for other sites or paths.", "RPBE": "Converged in the same way at its own lattice constant (+1.4%), with a cutoff of 420 eV. Its points began at r²SCAN+rVV10's, and it had no search of its own for other sites or paths.", "search": "The learned potential PET-MAD-S v1.6.0 and then PET-OMat-S v1.0.0, corrected to this case's 12 r²SCAN+rVV10 points, proposed the structures. From 6 unlike places it found 2 sites and traced 2 paths between sites, and 4 exchanges with one surface atom, of which DFT followed the lowest if it came within about 0.6 eV of the hops. Every energy here is DFT's, but which sites a saddle joins, and the stability of each point in other directions, rest on that corrected potential. An exchange that DFT didn't follow can still end far below the adatom's lowest site.", "left_out": "The energies have no zero-point or thermal part, and no spin–orbit coupling. The cell is neutral, and the surface has no defects but those named."}, "known_errors": ["No measurement on a strained, capped, alloyed or partly covered metal was compared. Against 87 measured barriers on flat faces, mostly of metals, r²SCAN+rVV10's median error is 26% (0.08 eV), more often too high than too low, which misses our mark of 20%. Between cases that share an adatom or a substrate and differ by over 0.1 eV, it has the right order in 169 of 186 pairs, with a mean error of 47% of the mean difference. The measurements have errors too, and those of different laboratories sometimes differ severalfold. On the 67 that all three have, the median errors are 25% in r²SCAN+rVV10, 26% in PBEsol and 19% in RPBE.", "Against 26 measured adsorption energies of metal atoms, nearly all on metals, r²SCAN+rVV10's median error is 26% (0.53 eV; always guessing the measured median gives 15%), and it binds too strongly in 21. That misses our mark of 10%.", "A harder search from other starts, begun on another potential, was made for 24 random cases of this sort. It changed none of 31 barriers by over 0.03 eV, and 2 more had a value in only one of the searches. Rearranged structures are only met by chance, and it met one over 0.1 eV below the usual search's lowest in 1 of those cases. In one its lowest site was 1.6 eV (20%) higher.", "In 15 random cases on flat metals, two more layers with a finer k-mesh and more vacuum changed barriers by a mean of 0.01 eV (2% of their mean size) and at most 0.03 eV, and adsorption energies by a mean of 0.04 eV (1% or less of their mean size) and at most 0.14 eV. In 1 case the larger cell gave no barrier. In one more the two cells' lowest sites were unlike structures, 2.8 eV apart.", "In 11 random cases on flat metals, a wider cell changed barriers by a mean of 0.01 eV (3% of their mean size) and at most 0.07 eV, and adsorption energies by a mean of 0.04 eV (1% of their mean size) and at most 0.11 eV. In one more the two cells' lowest sites were unlike structures, 1.1 eV apart."], "meanings": "An adsorption energy is from the clean slab and the free atom, and is negative where the atom binds. A barrier for hopping is the highest saddle on the lowest route that was found from the adatom's lowest site to a copy of it, less that site's energy. A structure counts as rearranged, and not as a site, if an atom of the slab has left its place, or if the adatom lies over 2 Å below where it would touch the slab from above (by covalent radii).", "energies_eV": {"barrier for hopping, in the easiest direction": {"r²SCAN+rVV10": 0.21, "PBEsol": 0.269, "RPBE": 0.227}, "adsorption energy": {"r²SCAN+rVV10": -4.844, "PBEsol": -5.509, "RPBE": -4.182}}, "agreement_between_methods": ["The barrier for hopping spans 0.059 eV among these 3 methods, or 25% of their mean size.", "The adsorption energy spans 1.327 eV among these 3 methods, or 27% of their mean size.", "They agree on the sign of each energy that more than one of them gives."], "rates_per_second": {"about": "At 25, 100, 250 and 400 °C, for crossing one copy of that saddle from the site that its barrier counts from, by transition-state theory with no tunnelling or recrossing. Every method takes r²SCAN+rVV10's prefactors, which treat the adatom alone, on a held slab, as a quantum harmonic oscillator. The prefactors haven't been checked against measurements, and an error of 0.1 eV in a barrier changes a rate 49-fold at 25 °C and 5.6-fold at 400 °C.", "hopping, in the easiest direction": {"prefactor": "2.1e12, 2.1e12, 2.1e12, 2.1e12 (from vibrations of 2.8, 2.8 and 5.9 THz at the site, and 3.6 and 6.0 THz across the saddle)", "r²SCAN+rVV10": "6.0e8, 3.1e9, 2.0e10, 5.7e10", "PBEsol": "6.0e7, 4.9e8, 5.4e9, 2.0e10", "RPBE": "3.1e8, 1.8e9, 1.4e10, 4.2e10", "fastest_over_slowest": "9.9, 6.3, 3.7, 2.8"}}, "routes_in_r²SCAN+rVV10": {"barrier for hopping, in the easiest direction": "Routes of this height span the whole plane. On the corrected potential one of them has 2 moves, of 1.5 and 1.5 Å, and advances by (-1.3, -2.3) Å."}, "sites_and_saddles_in_r²SCAN+rVV10": {"lowest site": {"place": "an hcp hollow (above an atom of the second layer)", "nearest_neighbours_A": "3 Ir at 2.48", "height_over_the_clean_slab's_outermost_atom_A": 1.95, "most_displaced_atom_of_the_slab": "Ir, by 0.08 Å", "adatom's_Bader_charge_e": 0.36, "adatom's_Hirshfeld_moment_muB": 2.36, "cell's_moment_muB": 2.92, "change_in_the_work_function_eV": -0.82, "atoms_around_the_adatom_A": "Ru 0.00 0.00 0.00; Ir 1.39 0.80 -1.89; Ir 0.00 -1.60 -1.89; Ir -1.39 0.80 -1.89; Ir -2.69 -1.55 -1.94; Ir 0.00 3.10 -1.94; Ir 2.69 -1.55 -1.94; Ir 0.00 0.00 -4.14"}, "saddle of the hop": {"energy_over_the_lowest_site_eV": 0.21, "place": "a bridge", "nearest_neighbours_A": "2 Ir at 2.42", "height_over_the_clean_slab's_outermost_atom_A": 1.99, "most_displaced_atom_of_the_slab": "Ir, by 0.08 Å", "adatom's_Bader_charge_e": 0.37, "adatom's_Hirshfeld_moment_muB": 2.46, "cell's_moment_muB": 2.9, "change_in_the_work_function_eV": -0.83, "adatom's_rough_share_of_the_motion_along_the_path": 0.98, "atoms_around_the_adatom_A": "Ru 0.00 0.00 0.00; Ir 0.72 -1.21 -1.96; Ir -0.69 1.23 -1.96; Ir -1.97 -1.14 -1.93; Ir 2.01 1.16 -1.93; Ir -0.65 -3.48 -1.99; Ir -3.34 1.18 -1.99; Ir 3.38 -1.15 -1.99; Ir 0.69 3.50 -1.99"}, "other site 1": {"energy_over_the_lowest_site_eV": 0.036, "place": "an fcc hollow (above no atom of the second layer)", "nearest_neighbours_A": "3 Ir at 2.48", "height_over_the_clean_slab's_outermost_atom_A": 1.98, "most_displaced_atom_of_the_slab": "Ir, by 0.08 Å", "adatom's_Bader_charge_e": 0.37, "adatom's_Hirshfeld_moment_muB": 2.4, "cell's_moment_muB": 3.0, "change_in_the_work_function_eV": -0.84, "atoms_around_the_adatom_A": "Ru 0.00 0.00 0.00; Ir 0.00 1.59 -1.91; Ir -1.37 -0.79 -1.91; Ir 1.37 -0.79 -1.91; Ir -2.69 1.55 -1.97; Ir 2.69 1.55 -1.97; Ir 0.00 -3.10 -1.97"}}, "clean_surface": {"work_function_eV": {"r²SCAN+rVV10": 5.59, "PBEsol": 5.59, "RPBE": 5.32}, "top_layer's_d_band_centre_from_the_Fermi_level_eV": {"r²SCAN+rVV10": {"Ir": -2.44}}}, "free_atom": {"moment_muB": {"r²SCAN+rVV10": 4.0, "PBEsol": 4.0, "RPBE": 4.0}}, "run_times": ["r²SCAN+rVV10 relaxation of a bulk metal in the DFT code (1 atoms): 12 s on 8 vCPUs (AMD EPYC).", "r²SCAN+rVV10 relaxation of a clean slab (64 atoms): 509 s on 16 vCPUs (AMD EPYC).", "search for sites and paths on the learned potential PET-MAD-S v1.6.0 (65 atoms): 251 s on 8 vCPUs (AMD EPYC).", "r²SCAN+rVV10 single points that steer the search in the DFT code, 2 runs (65 atoms): 294 to 321 s each on 16 vCPUs (Intel Xeon).", "search for sites and paths on the learned potential PET-OMat-S v1.0.0, corrected to the DFT points so far, 2 runs (65 atoms): 87 to 141 s each on 8 vCPUs (AMD EPYC, Intel Xeon).", "r²SCAN+rVV10 points that settle a minimum, and its search for lower states, in the DFT code, 2 runs (65 atoms): 1,644 to 2,640 s each on 16 vCPUs (AMD EPYC, Intel Xeon).", "r²SCAN+rVV10 points that settle a saddle, and its search for lower states, in the DFT code (65 atoms): 729 s on 16 vCPUs (Intel Xeon).", "r²SCAN+rVV10 single point of a clean slab, with the search for lower states, in the DFT code (64 atoms): 495 s on 16 vCPUs (AMD EPYC).", "r²SCAN+rVV10 states of a free atom in the DFT code (1 atoms): 60 s on 8 vCPUs (AMD EPYC).", "r²SCAN+rVV10 single points for the adatom's vibrations in the DFT code, 2 runs (65 atoms): 1,082 to 1,473 s each on 16 vCPUs (AMD EPYC 9755, Intel Xeon 6975P-C).", "PBEsol relaxation of a bulk metal in the DFT code (1 atoms): 8 s on 8 vCPUs (AMD EPYC).", "PBEsol relaxation of a clean slab, 2 runs (64 atoms): 13 to 184 s each on 16 vCPUs (AMD EPYC).", "PBEsol single point of a clean slab, with the search for lower states, in the DFT code (64 atoms): 207 s on 16 vCPUs (AMD EPYC).", "PBEsol states of a free atom in the DFT code (1 atoms): 14 s on 8 vCPUs (AMD EPYC).", "PBEsol points that settle a minimum, and its search for lower states, in the DFT code, 2 runs (65 atoms): 278 to 529 s each on 16 vCPUs (AMD EPYC 9755, Intel Xeon 6975P-C).", "PBEsol points that settle a saddle, and its search for lower states, in the DFT code (65 atoms): 274 s on 16 vCPUs (AMD EPYC).", "RPBE relaxation of a bulk metal in the DFT code (1 atoms): 9 s on 8 vCPUs (AMD EPYC).", "RPBE relaxation of a clean slab, 2 runs (64 atoms): 23 to 199 s each on 16 vCPUs (AMD EPYC, Intel Xeon).", "RPBE single point of a clean slab, with the search for lower states, in the DFT code (64 atoms): 252 s on 16 vCPUs (Intel Xeon).", "RPBE states of a free atom in the DFT code (1 atoms): 16 s on 8 vCPUs (AMD EPYC).", "RPBE points that settle a minimum, and its search for lower states, in the DFT code, 2 runs (65 atoms): 283 to 307 s each on 16 vCPUs (AMD EPYC, Intel Xeon).", "RPBE points that settle a saddle, and its search for lower states, in the DFT code (65 atoms): 703 s on 16 vCPUs (AMD EPYC 9755)."]}